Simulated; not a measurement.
{"formula": "AgPtScO4", "space_group": "Imma", "property": "effective masses", "method": {"name": "r²SCAN without spin–orbit coupling or phonons, as the bare bands' conductivity masses, averaged over each edge's carriers at 300 K", "program": "The DFT code and BoltzTraP2 26.3.1"}, "notes": ["A carrier's mass is the harmonic mean over directions.", "The distance to the next band is the least at one k-point, among the states within 0.1 eV of the edge.", "Spin–orbit coupling on its heavy atoms can change the masses markedly.", "Coordinates of k are in the reciprocal axes of the conventional cell.", "The remaining notes are on the crystal's structure and ground state.", "r²SCAN puts Cu's and Ag's filled d levels too high, so such a compound's gap is typically 0.8 to 1.5 eV too narrow, and can close."], "caution": "Some of these results are doubtful; see the notes after them.", "structure": {"cell": {"a": 6.351, "b": 6.472, "c": 8.838}, "sites": [["Ag", "4e", 0, 0.25, 0.6264], ["Pt", "4c", 0.25, 0.25, 0.25], ["Sc", "4a", 0, 0, 0], ["O", "8h", 0, 0.0513, 0.2405], ["O", "8i", 0.2114, 0.25, 0.0199]], "relaxed_in": "r²SCAN", "starting_structure": "a calculated one from the Alexandria database"}, "values": {"electron_mass_mₑ": 0.87, "electron_masses_by_direction_mₑ": {"along b": 0.74, "along a": 0.92, "along c": 0.99}, "electron_density_of_states_mass_mₑ": 1.4, "effective_density_of_conduction_states_at_300_K_per_cm3": 4e+19, "conduction_bottom_at": "zone-boundary point k = (0, 0, 1)", "distance_to_the_next_conduction_band_eV": 0.03, "hole_mass_mₑ": 2.1, "hole_masses_by_direction_mₑ": {"along a": 1.2, "along c": 2.1, "along b": 7.0}, "hole_density_of_states_mass_mₑ": 6.1, "effective_density_of_valence_states_at_300_K_per_cm3": 3.8e+20, "valence_top_at": "zone-boundary point k = (0, 0.5, 0.5)", "distance_to_the_next_valence_band_eV": 0.01}, "ground_state": {"method": "r²SCAN", "program": "dft", "energy_above_hull_meV_per_atom": 91, "magnetic_order": "none"}, "notes_on_the_results": {"notes": ["The gap of these bands, 1.29 eV, is well under HSE06's with spin–orbit coupling, 2.44, so their edges may be other states than the real ones, or have other shapes."], "on_the_method": {"known_error": "These bands' gap is far from HSE06's, which our tests don't cover, and a light band's mass can then be off by a factor of two or more."}}, "run_times": {"this_property": ["r²SCAN single point with band energies (14 atoms, 4×4×4 k-mesh, bands at 58 k-points): 13 s on 4 vCPUs (AMD EPYC).", "r²SCAN single point with band energies, 5 runs (14 atoms, 4×4×4 k-mesh): from 10 s (bands at 225 k-points) to 23 s (bands at 320 k-points) on 16 vCPUs (AMD EPYC), summing to 76 s.", "BoltzTraP2, band interpolation and Boltzmann transport (14 atoms, 6 bands, 790 irreducible k-points): 23 s on 4 vCPUs (AMD EPYC).", "Together these used 23 vCPU-minutes."]}}